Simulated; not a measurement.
{"material": "amorphous Ge₄₃Se₅₇", "family": "infrared chalcogenide glasses", "design": {"base": "Se", "second": "Ge", "second_percent": 43, "third": null, "third_percent": 0, "fourth": null, "fourth_percent": 0}, "nominal_atomic_percent": {"Ge": 43.0, "Se": 57.0}, "method": "One cell of this glass, which learned potentials quenched from the melt and DFT then relaxed. One cell's values scatter about the glass's. The melts were cooled under a load, which was chosen to bring six trial glasses near their measured densities. So fast a quench leaves more disorder than a real glass has, and the composition may really crystallise or unmix. VASP then calculated the cells in r²SCAN+rVV10 at one k-point, without spin. A cell counts as relaxed if no force is over 0.15 eV/Å. A learned potential proposes how the ions follow a strain or a field, and directions in which it slides are pinned. That can leave one cell's modulus a fifth too high. The moduli are Voigt's averages, an upper bound. Neighbours are counted within 0.4 Å of the sum of their covalent radii but not across four-membered rings, and their means are over the atoms. The mean bond length averages each kind of bond's median. The formation energy is from the elements' crystals and molecules, whose runs had their own cutoff and k-meshes, with no correction. The electrons' responses are plain r²SCAN's. The spectrum is of independent electrons on a finer mesh, with the empty bands raised by HSE06's shift. Tauc's line is fitted where α is 100,000 to 400,000 per cm. The index is at 1550 nm, from that spectrum alone. The index leaves out the defects' absorption, below the Tauc gap or under 0.25 eV in r²SCAN. A nearly gapless cell's index can be a fifth from the others'.", "check_against_measurements": {"summary": "Against measurements on chalcogenide films and glasses, this method's mean error, and its root-mean-square error in a change, were: density 3% low and 4% (32 cases, and 1 with no value); Young's modulus 14% low and 20% (32 cases); index 7% high and 11% (18 cases); dielectric constant κ 4% high and 24% (8 cases, and 2 with no value); Tauc gap 22% low and 29% (27 cases). Over amorphous materials of all sorts, they were 1% high and 2% for 50 bond lengths, and 1% high and 13% for 53 coordination numbers. Between like materials the Tauc gap did no better than predicting no change. There were too few cases to judge dielectric constant κ. No formation energy or thermal conductivity was compared.", "properties": {"density": {"bar": "met", "least_change_taken_as_resolved": "10%"}, "Young's modulus": {"bar": "missed, with an error in a change of 20%, against a bar of 13% and 44% for predicting no change", "least_change_taken_as_resolved": "22%"}, "refractive index": {"bar": "missed, with an error in a change of 11%, against a bar of 3.5% and 22% for predicting no change", "least_change_taken_as_resolved": "13%"}, "mean bond length": {"bar": "missed, with an error in a change of 2.7% among films, against a bar of 2% and 22% for predicting no change", "least_change_taken_as_resolved": "4%"}, "mean coordination number": {"bar": "missed, with an error in a change of 13% (15% among films), against a bar of 10% and 69% for predicting no change", "least_change_taken_as_resolved": "17%"}}, "failed": {"Tauc gap, between like materials": "an error in a change of 29%, against a bar of 9% and 24% for predicting no change"}}, "atoms_in_the_cell": {"Ge": 43, "Se": 57}, "density_g_per_cm3": 4.522, "youngs_modulus_gpa": 20.54, "mean_coordination": 2.82, "mean_bond_length_angstrom": 2.468, "formation_energy_ev_per_atom": -0.163, "bulk_modulus_gpa": 16.715, "shear_modulus_gpa": 7.929, "failures": [], "structure_from_the_learned_potential": {"cubic_cell_side_angstrom": 14.009, "positions_angstrom": {"Ge": [[2.135, 10.703, 4.729], [11.59, 2.697, 10.793], [7.863, 3.786, 11.048], [8.933, 1.356, 4.581], [13.205, 6.357, 7.312], [6.513, 12.062, 8.154], [2.149, 1.793, 2.353], [6.614, 7.119, 11.111], [4.187, 4.051, 12.739], [7.302, 5.972, 3.79], [8.808, 10.032, 12.976], [1.858, 9.459, 11.038], [1.612, 6.972, 8.117], [3.445, 13.462, 8.218], [11.012, 11.567, 5.099], [7.837, 13.121, 12.193], [12.834, 9.535, 3.577], [3.875, 9.493, 7.809], [3.649, 12.741, 2.908], [0.308, 12.191, 9.46], [0.044, 3.435, 8.402], [7.532, 2.924, 2.454], [6.49, 13.897, 6.567], [10.796, 0.03, 5.774], [0.523, 10.205, 0.256], [12.079, 1.298, 2.876], [0.951, 4.298, 0.158], [2.952, 4.849, 5.228], [6.158, 8.748, 1.446], [13.716, 6.968, 12.664], [13.874, 4.146, 4.423], [6.28, 11.436, 0.81], [12.218, 10.106, 11.634], [9.297, 0.196, 8.966], [8.938, 11.241, 2.055], [7.264, 5.354, 0.106], [7.106, 5.376, 8.032], [13.266, 2.513, 13.717], [10.092, 6.456, 9.641], [1.649, 2.861, 10.555], [10.189, 7.911, 5.407], [4.563, 0.592, 0.233], [0.71, 12.647, 13.139]], "Se": [[2.978, 3.968, 1.334], [1.054, 6.119, 4.205], [12.627, 12.446, 11.684], [1.941, 8.457, 13.191], [13.83, 1.448, 11.645], [11.484, 0.207, 8.071], [11.662, 7.473, 3.591], [8.704, 11.89, 8.963], [9.241, 4.238, 8.878], [4.547, 0.992, 2.836], [9.742, 12.089, 13.69], [10.034, 9.362, 11.027], [13.744, 6.144, 0.932], [4.616, 11.096, 4.202], [8.908, 5.896, 5.554], [7.741, 1.546, 7.738], [7.91, 7.581, 8.942], [13.721, 9.082, 10.02], [3.634, 1.937, 11.586], [11.213, 7.794, 7.601], [8.711, 5.998, 12.297], [1.648, 5.039, 12.018], [9.587, 1.01, 11.158], [6.103, 9.926, 7.234], [8.786, 8.817, 1.051], [6.603, 3.115, 13.916], [3.858, 12.043, 0.563], [6.972, 13.969, 0.373], [1.453, 12.874, 3.596], [6.548, 10.535, 12.449], [11.588, 11.405, 2.686], [13.2, 0.482, 0.956], [8.788, 5.269, 1.977], [13.034, 5.403, 9.564], [3.091, 7.903, 6.296], [12.961, 0.544, 4.926], [12.333, 3.659, 2.656], [5.399, 6.734, 0.243], [1.69, 2.608, 4.782], [5.683, 4.932, 10.29], [7.437, 13.406, 4.495], [2.167, 11.797, 11.211], [1.409, 0.434, 8.787], [12.421, 4.239, 6.306], [12.365, 9.17, 13.818], [13.063, 10.428, 5.76], [6.307, 8.074, 3.788], [0.919, 9.251, 2.457], [11.257, 3.582, 13.111], [2.42, 11.374, 7.473], [5.091, 12.882, 9.852], [4.284, 0.744, 6.434], [9.111, 10.021, 5.219], [2.227, 4.623, 7.697], [5.922, 4.101, 3.944], [9.928, 0.542, 2.429], [3.832, 8.6, 10.039]]}}, "structure_relaxed_by_dft": {"cubic_cell_side_angstrom": 14.095, "positions_angstrom": {"Ge": [[2.459, 10.79, 4.864], [11.532, 2.499, 10.874], [7.671, 3.861, 11.189], [9.195, 1.586, 4.467], [13.313, 6.534, 7.564], [6.7, 12.212, 7.937], [1.889, 1.759, 2.581], [6.526, 7.301, 11.113], [4.093, 4.228, 13.161], [7.324, 5.991, 3.922], [8.784, 10.132, 13.304], [2.083, 9.186, 10.803], [1.618, 7.098, 8.544], [3.574, 13.624, 8.183], [11.175, 11.623, 5.145], [7.675, 12.86, 12.02], [12.964, 9.576, 3.538], [4.139, 9.691, 8.026], [3.585, 12.686, 2.693], [14.05, 12.059, 9.808], [14.055, 3.507, 8.521], [7.637, 3.011, 2.538], [6.631, 0.014, 6.408], [10.927, 0.074, 5.764], [0.532, 10.05, 0.139], [12.391, 1.361, 2.871], [0.774, 4.306, 0.038], [3.105, 4.979, 5.554], [6.303, 8.879, 1.637], [14.082, 7.039, 12.505], [0.084, 4.232, 4.605], [6.187, 11.604, 0.888], [12.043, 10.172, 11.793], [9.408, 0.239, 8.887], [8.997, 11.338, 2.26], [7.282, 5.448, 0.21], [7.053, 5.383, 8.164], [13.405, 2.38, 13.642], [10.043, 6.64, 9.659], [1.886, 2.573, 10.488], [10.282, 7.923, 5.401], [3.769, 14.067, 13.51], [0.804, 12.446, 13.219]], "Se": [[2.722, 3.893, 1.354], [1.242, 6.236, 4.404], [12.603, 12.488, 12.007], [2.109, 8.456, 13.22], [14.036, 1.302, 11.616], [11.624, 0.35, 8.059], [11.793, 7.486, 3.622], [8.931, 12.011, 8.647], [9.219, 4.301, 9.141], [4.183, 0.835, 1.968], [9.532, 12.299, 13.9], [9.8, 9.5, 11.288], [13.549, 6.129, 0.64], [4.847, 11.519, 4.28], [8.962, 5.943, 5.668], [7.898, 1.631, 7.639], [7.82, 7.665, 8.934], [13.302, 9.526, 9.958], [3.953, 2.04, 11.903], [11.221, 7.953, 7.613], [8.684, 5.917, 12.452], [1.725, 5.008, 12.059], [9.539, 0.912, 11.147], [6.207, 10.11, 6.974], [8.924, 8.908, 1.259], [6.613, 3.198, 0.149], [3.728, 11.351, 0.708], [6.306, 13.97, 13.739], [1.486, 12.81, 3.684], [6.5, 10.438, 12.758], [11.702, 11.479, 2.705], [13.612, 0.478, 1.015], [8.823, 5.381, 2.093], [12.941, 5.397, 9.704], [3.18, 7.935, 6.793], [13.138, 0.607, 4.98], [12.728, 3.734, 2.752], [5.446, 6.89, 0.393], [1.889, 2.738, 5.089], [5.563, 5.107, 10.313], [7.51, 13.88, 4.244], [2.08, 11.716, 11.224], [1.632, 0.566, 8.826], [12.648, 4.346, 6.462], [12.424, 9.048, 13.848], [13.223, 10.44, 5.751], [6.324, 8.096, 3.963], [0.897, 9.175, 2.379], [11.23, 3.182, 13.251], [2.545, 11.483, 7.549], [5.318, 13.025, 9.713], [4.4, 0.802, 6.357], [9.241, 10.067, 5.168], [2.172, 4.76, 7.998], [5.937, 4.108, 4.011], [10.213, 0.705, 2.344], [4.613, 9.251, 10.285]]}}, "run_times": ["melt and quench on a learned NEP in LAMMPS, and an anneal on PET-MAD-S 1.6, 6 runs (100 atoms): 814 to 898 s each on 4 vCPUs (Intel Xeon).", "r²SCAN+rVV10 relaxation in VASP, 6 runs (100 atoms): 328 to 1,260 s each on 16 vCPUs (AMD EPYC, Intel Xeon).", "r²SCAN response to a field in VASP, 4 runs (100 atoms): 1,115 to 2,307 s each on 16 vCPUs (AMD EPYC, Intel Xeon).", "r²SCAN+rVV10 force constants in VASP, 4 runs (100 atoms): 398 to 4,824 s each on 16 vCPUs (AMD EPYC, Intel Xeon).", "r²SCAN+rVV10 elastic constants in VASP, 6 runs (100 atoms): 654 to 1,059 s each on 16 vCPUs (AMD EPYC, Intel Xeon).", "HSE06 levels in VASP, 4 runs (100 atoms): 117 to 226 s each on 16 vCPUs (AMD EPYC, Intel Xeon).", "r²SCAN optical spectrum in VASP, 4 runs (100 atoms): 336 to 565 s each on 16 vCPUs (AMD EPYC, Intel Xeon)."]}